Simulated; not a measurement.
{"formula": "NaAlSiO4", "space_group": "Pca2_1", "property": "refractive index and optical absorption", "method": {"name": "r²SCAN by independent particles, moved to HSE06's gap, without excitons, local fields, phonons or spin–orbit coupling", "program": "dft", "known_error": "In our tests on 54 crystals with direct gaps over 1.2 eV, it missed the refractive index measured below the gap by 3% on average, while Abbe numbers were about a quarter too high, and absorption near the edge was often only half the measured."}, "notes": ["The onsets share the error of HSE06's gap. In our tests on 19 crystals other than halides to which it gave over 6 eV, HSE06 missed the measured gap, mostly an edge of absorption, by 0.65 eV on average, and was usually too narrow.", "The remaining notes are on the crystal's structure and ground state.", "The gap in r²SCAN is typically 20 to 30% too narrow, by our tests."], "values": {"refractive_index_at_long_wavelengths": 1.5, "electronic_permittivity": 2.25, "refractive_index_at_589_nm": 1.51, "birefringence_at_long_wavelengths": 0.001, "birefringence_at_589_nm": 0.001, "abbe_number": 75, "onset_of_direct_absorption_at_1_per_μm_eV": 7.7, "onset_above_band_gap_eV": 1.18, "onset_of_direct_absorption_at_10_per_μm_eV": 8.1, "direct_absorption_at_589_nm_per_μm": 0, "efficiency_of_an_ideal_solar_cell_0.5_μm_thick_by_direct_absorption_percent": 0.0}, "measured": ["Measured on NaAlSiO4 (nepheline, P63): refractive index 1.542 (at 589 nm).", "Measured on NaAlSiO4 (nepheline, P63): size of the birefringence 0.005 (single crystal, at 589 nm).", "Measured on NaAlSiO4 (carnegieite): size of the birefringence 0.005 (at 589 nm)."], "structure": {"cell": {"a": 10.259, "b": 5.16, "c": 13.999}, "sites": [["Na", "4a", 0.0243, 0.0487, 0], ["Na", "4a", 0.2123, 0.5582, 0.2476], ["Al", "4a", 0.0274, 0.9404, 0.7491], ["Al", "4a", 0.2203, 0.5472, -0.003], ["Si", "4a", 0.0312, 0.4412, 0.6224], ["Si", "4a", 0.2225, 0.0468, 0.3741], ["O", "4a", 0.0024, 0.856, 0.1515], ["O", "4a", -0.0075, 0.6241, 0.7124], ["O", "4a", 0.0575, 0.4882, 0.0296], ["O", "4a", 0.0708, 0.9875, 0.3482], ["O", "4a", 0.1837, 0.483, 0.5975], ["O", "4a", 0.1908, 0.9628, 0.7825], ["O", "4a", 0.2632, 0.8754, 0.4667], ["O", "4a", 0.2444, 0.3517, 0.3979]], "relaxed_in": "r²SCAN", "starting_structure": "a measured one from the Crystallography Open Database"}, "ground_state": {"method": "r²SCAN", "program": "dft", "energy_above_hull_meV_per_atom": 0, "magnetic_order": "none"}, "notes_on_the_results": {"notes": ["Every transition is moved up by 1.12 eV, which makes the least direct gap 6.52 eV, as in HSE06. That is also its band gap.", "The transition across r²SCAN's least direct gap, at Γ, is forbidden or nearly so: its Kane energy 2|p|²/m is under 0.01 eV. The first transition at that point whose mean Kane energy is 1 eV or more lies 1.26 eV higher.", "Direct absorption that is under 1 per μm, but can still matter in a thick piece, begins at the least direct gap of 6.52 eV.", "The polarisations' onsets lie close together: their spread, from where one reaches 1 per μm to where all do, is 0.07 eV.", "Up to 14 eV, the mean ε₂, smoothed by 0.1 eV, has a peak of 2.4 at 12.9 eV."]}, "run_times": {"this_property": ["HSE06 single point with band energies (56 atoms, 8 k-points, bands at 4 k-points): 42 s on 32 vCPUs (AMD EPYC).", "r²SCAN single point with independent-particle optics (56 atoms, 30 k-points, 321 bands, k·p interpolation between the k-points): 97 s on 16 vCPUs (AMD EPYC).", "r²SCAN single point with independent-particle optics (56 atoms, 30 k-points, 1 k-point for the optics, 102 empty bands): 45 s on 16 vCPUs (AMD EPYC).", "Together these used 60 vCPU-minutes."]}}